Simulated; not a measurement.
{"formula": "Lu2W3O12", "space_group": "C2/c", "property": "band gap under pressure", "method": {"name": "r²SCAN, from cells of slightly less and more volume with the shape and atoms relaxed, at 0 K", "program": "dft", "known_error": "In our tests of r²SCAN on nine mostly stiff crystals without moments, the gap's dE/d ln V was on average 1.0 eV from the measured one and its dE/dP 7 meV per GPa, though a soft crystal's error per GPa can be many times that."}, "notes": ["The slopes leave out spin–orbit coupling, which can change them.", "The remaining notes are on the crystal's structure and ground state.", "In a wide-gap oxide of Ti, V, Nb, Ta, Mo or W, the gap in r²SCAN is typically 0 to 15% below the measured edge of absorption, by our tests."], "caution": "Some of these results are doubtful; see the notes after them.", "values": {"gap_slope_with_pressure_meV_per_GPa": 8.2, "gap_slope_with_log_volume_eV": -0.7, "least_direct_gap_slope_with_log_volume_eV": -0.54, "hydrostatic_bulk_modulus_GPa": 85.9}, "structure": {"cell": {"a": 7.497, "b": 11.179, "c": 11.154, "beta": 109.21}, "sites": [["Lu", "8f", 0.1661, 0.1234, 0.0919], ["W", "4e", 0, 0.8699, 0.25], ["W", "8f", 0.1478, 0.3902, 0.5548], ["O", "8f", 0.0517, 0.2806, 0.4399], ["O", "8f", 0.0636, 0.4618, 0.9217], ["O", "8f", 0.1307, 0.0483, 0.4575], ["O", "8f", 0.1304, 0.2073, 0.8954], ["O", "8f", 0.1726, 0.0379, 0.7216], ["O", "8f", 0.2243, 0.3147, 0.7048]], "relaxed_in": "r²SCAN", "starting_structure": "a calculated one from the Materials Project"}, "ground_state": {"method": "r²SCAN", "program": "dft", "energy_above_hull_meV_per_atom": 0, "band_gap_eV": 4.16, "band_gap_with_spin_orbit_eV": 4.12, "magnetic_order": "none"}, "notes_on_the_results": {"notes": ["With 2% less and more volume (steps of 0.02 in ln V), and the shape and atoms relaxed, the pressure changes by +1.79 and −1.64 GPa, which is a bulk modulus of 85.9 GPa. Each 1% of volume changes a by 0.33%, b by 0.45% and c by 0.25%, and the angles too.", "The r²SCAN gap changes by +13 meV when squeezed and by −15 meV when stretched, so dE/d ln V is −0.70 eV and dE/dP is 8.2 meV per GPa.", "The least direct gap changes by +10 meV when squeezed and by −12 meV when stretched, so its dE/d ln V is −0.54 eV and its dE/dP is 6.3 meV per GPa.", "A slope of under 1 eV in the volume is within the method's error, so even its sign is unsure."]}, "run_times": {"this_property": ["r²SCAN relaxation in a fixed cell, 7 runs (34 atoms, 96 k-points): from 31 s (6 steps) to 2.5 min (4 steps) on 16 vCPUs, summing to 8.9 min.", "r²SCAN single point with band energies, 3 runs (34 atoms, 24 k-points, bands at 52 k-points): 25 to 30 s each on 16 vCPUs (Intel Xeon), summing to 80 s.", "Together these used 2.7 vCPU-hours."]}}